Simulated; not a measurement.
{"formula": "MgWNi14", "space_group": "P4/mmm", "property": "plasma frequency and Fermi velocity", "method": {"name": "r²SCAN", "program": "The DFT code and BoltzTraP2 26.3.1", "known_error": "In our tests on 28 metals, its plasma frequencies missed the measured ones by 13% in the median and were mostly too high, most of all in the magnets Fe and FeSn, at 1.7 and 2.6 times the measured."}, "notes": ["BoltzTraP2 interpolated the bands from 275 irreducible k-points. The sums over the Fermi surface are at 300 K, without spin–orbit coupling. The plasma frequency is Drude's, unscreened. All electrons are taken to have one mean free path λ, which isn't calculated. Correlations that make electrons heavier are left out.", "These are the figures of the magnetic order that is given, and can change much with that order.", "The remaining notes are on the crystal's structure and ground state.", "r²SCAN can give a metal moments that are too large, or that the real one lacks, and can choose the wrong order."], "values": {"plasma_frequency_eV": 2.92, "rms_fermi_velocity_1e5_m_per_s": 2.02, "resistivity_times_mean_free_path_1e-16_ohm_m2": 16.3, "lowest_plasma_frequency_eV": 2.24, "highest_plasma_frequency_eV": 3.21, "resistivity_times_mean_free_path_along_best_axis_1e-16_ohm_m2": 14.2, "resistivity_times_mean_free_path_along_worst_axis_1e-16_ohm_m2": 23.4, "spin_polarisation_of_current_percent": 41}, "structure": {"cell": {"a": 5.005, "c": 7.065}, "sites": [["Mg", "1a", 0, 0, 0], ["W", "1c", 0.5, 0.5, 0], ["Ni", "1b", 0, 0, 0.5], ["Ni", "1d", 0.5, 0.5, 0.5], ["Ni", "2e", 0, 0.5, 0.5], ["Ni", "2f", 0, 0.5, 0], ["Ni", "8r", 0.2525, 0.2525, 0.2581]], "relaxed_in": "r²SCAN", "starting_structure": "a calculated one from the Alexandria database"}, "ground_state": {"method": "r²SCAN", "program": "dft", "energy_above_hull_meV_per_atom": 36, "magnetic_order": "ferromagnetic"}, "notes_on_the_results": {"notes": ["The plasma frequency is 3.21 eV in the ab plane and 2.24 along c, with a root mean square of 2.92.", "The resistivity times λ is 14.2 × 10⁻¹⁶ Ω m² in the ab plane and 23.4 along c, with a harmonic mean of 16.3.", "The mean plasma frequency is 2.45 eV for the majority spin and 1.59 eV for the minority spin, which add in squares. In these sums the two spins have 0.10 and 0.79 states per eV and atom, with root-mean-square velocities of 5.07 and 1.16 × 10⁵ m/s. With one relaxation time, the current's spin polarisation is 41%, in favour of the majority spin."]}, "run_times": {"this_property": ["r²SCAN single point with band energies, 7 runs (16 atoms, 1,176 k-points, spin-polarised): from 53 s (bands at 160 k-points) to 1.9 min (bands at 275 k-points) on 16 vCPUs, summing to 9.8 min.", "BoltzTraP2, band interpolation and Boltzmann transport, 3 runs (16 atoms): from 5 s (24 bands, 50 irreducible k-points) to 8 s (25 bands, 275 irreducible k-points) on 4 vCPUs (AMD EPYC), summing to 19 s.", "Together these used 2.6 vCPU-hours."]}}